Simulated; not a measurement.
{"formula": "Ag3BO3", "space_group": "R-3c", "property": "Bader charges", "method": {"name": "r²SCAN, with Bader's analysis of the density", "program": "our DFT code", "known_error": "In our tests on over 100 crystals, our DFT code's and VASP's mean charges of an element differed by 0.01 e in the median, and by about 0.3 e at most, in perchlorates, where our DFT code's match a calculation with all the electrons."}, "notes": ["A Bader charge is not an oxidation state: in a salt it's usually smaller, and in an alloy it also counts how the atoms share the space.", "Our own script averages the atoms' charges, and gives any maximum of the density on a bond between two like atoms of a non-metal or metalloid to those atoms.", "The remaining notes are on the crystal's structure and ground state.", "r²SCAN puts Cu's and Ag's filled d levels too high, so such a compound's gap is typically 0.8 to 1.5 eV too narrow, and can close."], "values": {"mean_charges_e": {"Ag": 0.6, "B": 2.41, "O": -1.4}, "mean_basin_volumes_Å3": {"Ag": 18.5, "B": 1.6, "O": 12.7}}, "structure": {"cell": {"a": 9.93, "c": 13.399}, "sites": [["Ag", "36f", 0.0025, 0.4945, 0.1232], ["B", "12c", 0, 0, 0.1252], ["O", "36f", 0.0093, 0.143, 0.1247]], "relaxed_in": "r²SCAN", "starting_structure": "a measured one from the Crystallography Open Database"}, "ground_state": {"method": "r²SCAN", "program": "our DFT code", "energy_above_hull_meV_per_atom": 0, "magnetic_order": "none"}, "run_times": {"this_property": ["Our DFT code, r²SCAN single point with Bader charges (28 atoms, 108 k-points): 33 s on 4 vCPUs (AMD EPYC)."]}}